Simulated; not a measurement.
{"what": "Modifying a surface, as before an etch: added HCl, on bare rutile SnO₂(110)", "coverage": "9 HCl molecules in the cell, which is 7.0 per nm², or 3/2 for each (1×1) cell of the unreconstructed face", "series": "The coverage changes, through 1, 2, 3, 4, 6 and 9 in the cell.", "method": "Plane-wave PAW DFT in our DFT code, with a smooth cutoff centred on 570 eV, a Γ-centred 2×2 mesh, a dipole correction, and Gaussian smearing of 0.02 eV, extrapolated to zero. Slabs and gases were relaxed in r²SCAN+rVV10. RPBE, rev-vdW-DF2 and HSE06 are single points on the r²SCAN+rVV10 structures and lattice, and of those only rev-vdW-DF2 has dispersion. The cell keeps the untreated lattice, so a modified layer can be strained. Energies have no zero-point, thermal or spin–orbit terms, and none is a barrier. Each slab's energy had a search for lower electronic states, spin-polarised ones included (a lighter one in HSE06). Each gas is the lowest of a few shapes, in each functional's own lowest spin, which needn't be the measured ground state.", "starting_surface": "Sn₄₈O₉₆, over 128.8 Å². The slab was cut from the bulk crystal, with 4 trilayers, of which the lowest 2 are held. Its back is bare and relaxed. Binding on this face changes with the number of layers. On the bare slab, split water is bound about 0.1 eV (6%) more weakly than with five or six.", "search": "Basin hopping with short anneals, on the learned potentials PET-MAD-XS and PET-MAD-S (1.6), which have no spin, tried 21,136 structures, with the added atoms on the surface, in its bonds and beneath it. From the lowest, 400 more were tried on another learned potential. The lowest structures with other added elements were also tried here, first on a learned potential. The surface's own atoms could move, but none was added or lost. A structure didn't count if a molecule had come off (but for a hydride that hydrogen bonds hold), if two like added atoms had bonded, if one lay among the held atoms, or if it stood over 6 Å above the starting top. DFT calculated 20 of them and relaxed 12, with PET-MAD-S choosing the optimiser's steps. The lowest in this cell needn't be the real surface's form, nor one that it can reach.", "known_errors": "This surface's values haven't been checked against measurements. On elemental metals, r²SCAN+rVV10 overbound 14 measured adatoms by a mean 12% of their bonds (0.41 eV), and RPBE erred by 5%. Against nine measured enthalpies of reactions among main-group gases, the bare electronic energies were off by a mean 2% (0.16 eV) in r²SCAN+rVV10, 8% in RPBE, 5% in rev-vdW-DF2 and 2% in HSE06. Against four of tungsten's fluorides, which also lack spin–orbit coupling, r²SCAN+rVV10 overbound by a mean 7% (0.9 eV). Removal energies haven't been checked against measurements, and aren't etch rates. They can jump by several eV between coverages, with how well the hole heals. Of about 1,600 whose remaining atoms another calculation also reached, a fifth were over 10% lower with the rest in its lowest known form. RPBE's removal energies can be far below the others'. In one test each on Si, TiN and HfO₂, relaxing the slabs in RPBE at its own volume raised them by 1, 5 and 19% (up to 0.65 eV), which closed under a fifth of that difference. A second search, twice as hard and from another seed, ended over 0.05 eV a cell above or below the first in 3 of 78 plain overlayers, and in 33 of 76 rebuilt layers. Those 33 differed by a median 3% of the mean reaction energy (0.04 eV), and four by over 10%. On the same structures and one k-point, VASP differed from our DFT code by a mean 0.7% in both 173 reaction energies (0.01 eV) and 100 removal energies (0.03 eV). Lower structures can still have been missed. A rebuilt layer's shift of levels depends on the structure that its search ended in, which all the methods share. In 76 such layers a second search moved it by a mean 22% (0.24 eV) in r²SCAN+rVV10, and by up to 2 eV, with a change of sign. It moved 78 plain overlayers' shifts by a mean 4%, and seven of those by 0.05 to 0.5 eV.", "lowest_structure_in_r²SCAN+rVV10": "Back bonds broken in the cell: 2. Added atoms that lie beneath a neighbour, other than H on N, O or a halogen: 0. Still whole: 2 of the 9 HCl. New bonds among the surface's own atoms: 1 Sn–O. Formed, and still on the surface: 1 H₂O (1 bonded to an atom of the surface).", "reaction_energies_eV (negative is downhill)": [{"reaction": "HCl(g) → HCl(surface, split or whole)", "mean_from_the_starting_surface": {"r²SCAN+rVV10": -1.6, "RPBE": -0.81, "rev-vdW-DF2": -1.36, "HSE06": -1.3}, "methods_on_its_sign": "they agree", "mean_from_6_to_9_in_the_cell": {"r²SCAN+rVV10": -0.5, "RPBE": -0.08, "rev-vdW-DF2": -0.43, "HSE06": -0.29}}], "taking_off_an_atom": {"about": "The energy to take one atom of the surface into the gas, alone or with ligands from within 5 Å. PET-MAD-S ranked up to 12 unlike atoms that have enough within that reach, mostly with only their own and the nearest others, and DFT relaxed what the easiest of those left behind. That had no further search, so each value is an upper bound on its reaction's energy in this cell. A lone atom was taken from a modified site. Bonds and moves are net changes, since a like atom can drop into the hole. Only these products were tried.", "from_this_surface": [{"leaves_as": "SnCl₄(g)", "its_unpaired_electrons_in_r²SCAN+rVV10": 0, "energy_eV": {"r²SCAN+rVV10": 4.14, "RPBE": 0.51, "rev-vdW-DF2": 3.12, "HSE06": 2.61}, "methods_on_the_sign": "they agree", "bonds_cut": {"Sn–O": 6, "Cl–H": 1, "Sn–Cl": 2}, "net_bonds_gained_by_the_rest": {"O–H": 1}, "its_ligands": "It had none of its 4 ligands, and took 4 from other atoms.", "atoms_tried": 7, "largest_move_of_the_rest_Å": 3.63}, {"leaves_as": "H₂O(g)", "its_unpaired_electrons_in_r²SCAN+rVV10": 0, "energy_eV": {"r²SCAN+rVV10": 0.73, "RPBE": 0.48, "rev-vdW-DF2": 0.64, "HSE06": 0.6}, "methods_on_the_sign": "they agree", "bonds_cut": {"Sn–O": 2, "Cl–H": 1}, "net_bonds_gained_by_the_rest": {"Sn–Cl": 2}, "its_ligands": "It had 1 of its 2 ligands, and took 1 from other atoms.", "atoms_tried": 12, "largest_move_of_the_rest_Å": 2.44}]}, "the_modified_layer": {"about": "All in r²SCAN+rVV10, as means over each group. For the surface's own atoms, two numbers are the values before and after the modification. Bonds are judged by distance. A back bond joins two of the starting surface's atoms, other than H and terminal groups, and counts as broken once it's 25% longer or another atom has gone into it. ICOHP (more negative for a stronger covalent bond, and not a bond energy) and the bond order ICOBI come from our DFT code's own, still provisional projection, and compare only between bonds of the same elements. Bader's charges are left out where their basins are in doubt. Löwdin's depend on the projection, and show only trends.", "added_atoms": [{"atoms": "5 Cl, bonded to 1 Sn", "height_over_those_Å": 2.37, "Bader_charge_e": -0.59, "Löwdin_charge_e": -0.33, "Cl–Sn": {"length_Å": 2.382, "range_Å": [2.35, 2.41], "ICOHP_eV": -5.18, "ICOBI": 0.69}}, {"atoms": "2 Cl, bonded to 1 H", "height_over_those_Å": 0.05, "Bader_charge_e": -0.4, "Löwdin_charge_e": -0.18, "Cl–H": {"length_Å": 1.331, "ICOHP_eV": -7.12, "ICOBI": 0.79}}, {"atoms": "1 Cl, held by hydrogen bonds alone", "Bader_charge_e": -0.66, "Löwdin_charge_e": -0.45}, {"atoms": "1 Cl, bonded to 2 Sn", "height_over_those_Å": 1.88, "Bader_charge_e": -0.55, "Löwdin_charge_e": -0.17, "Cl–Sn": {"length_Å": 2.496, "ICOHP_eV": -3.76, "ICOBI": 0.48}}, {"atoms": "7 H, bonded to 1 O", "height_over_those_Å": 0.69, "Bader_charge_e": 0.64, "Löwdin_charge_e": 0.39, "H–O": {"length_Å": 0.993, "ICOHP_eV": -8.7, "ICOBI": 0.69}}, {"atoms": "2 H, bonded to 1 Cl", "height_over_those_Å": -0.05, "Bader_charge_e": 0.38, "Löwdin_charge_e": 0.24, "H–Cl": {"length_Å": 1.331, "ICOHP_eV": -7.12, "ICOBI": 0.79}}], "lowest_and_highest_added_atom_over_the_starting_top_Å": [0.5, 2.95], "mean_distance_to_the_nearest_like_added_atom_Å": {"Cl": 3.33, "H": 2.44}, "the_surface's_atoms": [{"atoms": "5 O, bonded to 1 H of the added atoms", "rise_Å": -0.06, "Bader_charge_e": [-1.22, -1.29], "change_of_Löwdin_charge_e": 0.1, "back_bonds_an_atom": {"before": 2.0, "kept": 2.0}, "kept_back_bonds": {"to": "Sn", "length_Å": [1.978, 2.072], "ICOHP_eV": [-6.07, -4.44], "ICOBI": [0.688, 0.465]}}, {"atoms": "1 O, bonded to 2 H of the added atoms", "rise_Å": 0.63, "Bader_charge_e": [-1.22, -1.24], "change_of_Löwdin_charge_e": 0.21, "back_bonds_an_atom": {"before": 2.0, "kept": 0.0, "broken": 2.0, "new": {"Sn": 1.0}}}, {"atoms": "7 Sn, bonded to 1 Cl of the added atoms", "rise_Å": 0.06, "Bader_charge_e": [2.54, 2.54], "change_of_Löwdin_charge_e": -0.12, "back_bonds_an_atom": {"before": 5.3, "kept": 5.0, "broken": 0.3}, "kept_back_bonds": {"to": "O", "length_Å": [2.055, 2.069], "ICOHP_eV": [-4.81, -4.55], "ICOBI": [0.54, 0.48]}}], "broken_back_bonds_in_the_cell": 2, "held_by_hydrogen_bonds_alone": {"HCl": 2, "Cl⁻": 1}}, "levels_eV": {"about": "The edges are the highest filled and lowest empty levels on the mesh, from the vacuum over the top face. The whole slab's are often states of its untreated back, so the upper half's take only levels with a third or more of their weight above about the starting slab's middle, and can jump by 1 eV or more as a level crosses that share. They are a thin slab's, which may be surface states, and aren't the bulk's ionisation energy or electron affinity.", "edges": {"r²SCAN+rVV10": {"before": {"whole_slab": [-7.85, -6.41], "upper_half": [-7.85, -6.41]}, "after": {"whole_slab": [-7.44, -6.66], "upper_half": [-7.44, -5.91]}}, "HSE06": {"before": {"whole_slab": [-8.66, -6.23], "upper_half": [-8.66, -6.23]}, "after": {"whole_slab": [-8.09, -6.47], "upper_half": [-8.09, -5.69]}}}, "rise_of_the_vacuum_level_over_the_held_atoms'_potential": {"r²SCAN+rVV10": 0.36, "RPBE": 0.47, "rev-vdW-DF2": 0.33, "HSE06": 0.36}}, "other_structures": {"others_that_r²SCAN+rVV10_relaxed_to_within_0.01_to_0.2_eV_a_cell": 2, "some_with_other_sites_or_bonds (which needn't be the next lowest)": [{"r²SCAN+rVV10_energy_above_this_one_eV_a_cell": 0.35, "added_atoms": "6 H bonded to 1 O; 3 Cl bonded to 1 H; 3 Cl bonded to 1 Sn; 3 Cl bonded to 2 Sn; 3 H bonded to 1 Cl and 1 O. Broken bonds of the surface's own: 6. New ones: 3."}, {"r²SCAN+rVV10_energy_above_this_one_eV_a_cell": 0.42, "added_atoms": "6 Cl bonded to 1 Sn; 6 H bonded to 1 O; 3 Cl bonded to 1 H; 3 H bonded to 1 Cl. Broken bonds of the surface's own: 0."}]}, "structure": {"about": "Relaxed in r²SCAN+rVV10, in Cartesian Å, and without its 102 deepest atoms.", "cell": [[11.709, 0.0, 0.0], [4.018, 10.997, 0.0], [0.0, 0.0, 32.0]], "added": ["Cl 2.73 1.80 17.83", "Cl 13.59 9.20 17.80", "H 1.43 1.56 17.78", "H 14.21 10.38 17.74", "Cl 11.19 1.11 17.43", "H 10.37 2.58 16.08", "Cl 7.32 0.97 15.89", "Cl 12.33 4.37 15.86", "Cl 8.53 10.23 15.85", "Cl 3.42 6.15 15.84", "Cl 6.13 7.99 15.84", "H 8.85 2.26 15.80", "H 13.21 9.14 15.80", "H 2.70 1.77 15.78", "H 11.56 0.31 15.75", "H 4.72 4.36 15.42", "H 7.34 6.21 15.40", "Cl 10.47 7.33 15.38"], "others": ["O 9.61 2.84 15.51", "O 5.20 3.71 14.86", "O 7.80 5.52 14.85", "O 4.07 10.95 14.83", "O 13.13 9.19 14.81", "O 2.62 1.85 14.79", "Sn 14.45 10.08 13.51", "Sn 1.31 0.90 13.51", "Sn 11.83 8.26 13.51", "Sn 8.56 10.09 13.50", "Sn 12.41 4.56 13.50", "Sn 3.93 2.74 13.49", "Sn 6.53 4.57 13.49", "Sn 9.14 6.39 13.49", "Sn 7.18 0.91 13.48", "O 7.73 2.92 13.47", "O 12.96 6.57 13.47", "O 3.88 8.40 13.47", "Sn 5.95 8.24 13.47", "Sn 3.32 6.40 13.47", "O 10.32 4.74 13.44", "O 9.26 0.77 13.43", "O 10.64 9.91 13.43", "O 11.82 2.56 13.43", "O 5.13 1.10 13.42", "O 6.49 10.22 13.41", "Sn 9.78 2.76 13.39", "O 8.03 8.08 13.38", "O 2.76 4.40 13.36", "O 5.38 6.24 13.34", "O 10.50 7.31 12.28", "O 13.13 9.17 12.24", "O 2.62 1.81 12.23", "O 4.03 10.98 12.22", "O 5.26 3.63 12.22", "O 7.87 5.45 12.22", "O 8.56 10.09 11.42", "O 12.39 4.58 11.41", "O 7.18 0.92 11.40", "O 3.31 6.43 11.40", "O 5.93 8.25 11.40", "O 9.77 2.76 11.36"]}, "run_times": ["r²SCAN+rVV10 relaxation of the starting surface in our DFT code, with other functionals' single points (144 atoms): 1,096 s on 16 vCPUs (AMD EPYC).", "r²SCAN+rVV10 relaxations of a gas in our DFT code, with other functionals' single points, 3 runs (2 to 5 atoms): 63 to 800 s each on 8 vCPUs (AMD EPYC).", "relaxations with the treatment undone, on the learned potential PET-MAD-S (1.6): 37 s on 16 vCPUs (AMD EPYC).", "HSE06 single points in our DFT code, from r²SCAN+rVV10's states (144 atoms): 2,772 s on 32 vCPUs (AMD EPYC 9755).", "basin hopping on the learned potentials PET-MAD-XS and PET-MAD-S (1.6), 2 runs (162 atoms): 4,717 to 8,994 s each on 16 vCPUs (Intel Xeon).", "random changes to structures, with no calculation, 2 runs: 11 to 15 s each on 4 vCPUs (AMD EPYC, Intel Xeon).", "relaxations with a learned potential, and not DFT, 3 runs (162 atoms): 3 to 48 s each on one shared H100.", "r²SCAN+rVV10 relaxations of a coverage's candidates in our DFT code, with other functionals' single points (162 atoms): 5,763 s on 16 vCPUs (Intel Xeon).", "r²SCAN+rVV10 relaxations of the surfaces that products leave behind, in our DFT code, with other functionals' single points (159 atoms): 3,482 s on 16 vCPUs (AMD EPYC).", "HSE06 single points in our DFT code, from r²SCAN+rVV10's states (162 atoms): 137 s on one H100."]}